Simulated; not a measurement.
{"formula": "Rb2BaCr2O8", "space_group": "R-3m", "property": "phonon spectrum", "method": {"name": "harmonic phonons by finite displacements in r²SCAN", "program": "Our DFT code for the forces and phonopy 4.13 for the interpolation, with our own scripts for the force constants and sums", "known_error": "In our tests of r²SCAN, 11 of 136 crystals with a measured structure had an imaginary mode, and in 7 crystals whose lowest mode was at 20i to 73i cm⁻¹, VASP's lay within 9 cm⁻¹ of it."}, "notes": ["The force constants are from frozen waves at 4 distinct wavevectors, on a superlattice that is at least 11 Å across.", "The LO–TO splitting is from Born charges and ε∞ found by perturbation theory in our DFT code with r²SCAN.", "The optical frequencies at Γ are without the shift of the longitudinal modes.", "The zone's boundary is listed only where a wave doubles the cell.", "The dispersion's lines are in the reciprocal axes of the conventional cell, and run from Γ up to the wave that doubles the primitive cell. A point with * is interpolated, which is least sure for the lowest branches, and can make a real mode imaginary. At ζ = 0 the longitudinal modes have their shift for that direction.", "A negative frequency is an imaginary one.", "Wavevectors q are in the reciprocal axes of the conventional cell.", "The remaining notes are on the crystal's structure and ground state.", "In a chromate or an alkali metal's vanadate, the gap in r²SCAN can be too wide, as four were by 15 to 23% in our tests."], "caution": "Some of these results are doubtful; see the notes after them.", "structure": {"cell": {"a": 5.788, "c": 22.318}, "sites": [["Rb", "6c", 0, 0, 0.2007], ["Ba", "3a", 0, 0, 0], ["Cr", "6c", 0, 0, 0.4027], ["O", "6c", 0, 0, 0.3295], ["O", "18h", 0.1548, 0.8452, 0.5731]], "relaxed_in": "r²SCAN", "starting_structure": "a calculated one from the Materials Cloud three-dimensional crystals database, as copied in the data set Massive Atomic Diversity"}, "values": {"has_imaginary_modes": true, "most_imaginary_frequency_cm-1": -26, "most_imaginary_at": "q = (0, 0, 3/2)", "highest_frequency_cm-1": 985, "optical_frequencies_at_gamma_cm-1": [-20, -20, 87, 87, 95, 95, 95, 105, 105, 116, 125, 129, 141, 145, 147, 147, 152, 152, 364, 364, 368, 368, 397, 397, 413, 413, 413, 430, 908, 908, 908, 909, 909, 912, 940, 947], "highest_longitudinal_frequency_at_gamma_cm-1": 984, "frequencies_at_zone_boundary_cm-1": {"q = (0, 0, 3/2)": [-26, -26, 48, 48, 57, 57, 71, 98, 99, 99, 102, 110, 110, 126, 127, 148, 148, 150, 151, 151, 172, 365, 365, 368, 368, 398, 398, 413, 413, 426, 428, 904, 904, 910, 912, 913, 913, 948, 985], "q = (1/2, 0, 1/2)": [-18, 38, 48, 65, 70, 78, 89, 90, 95, 96, 100, 107, 123, 123, 140, 141, 150, 157, 167, 171, 176, 357, 361, 363, 382, 391, 408, 409, 410, 414, 421, 905, 906, 907, 912, 924, 931, 948, 977], "q = (0, 1/2, 1)": [-16, 48, 52, 68, 70, 78, 81, 82, 99, 99, 110, 110, 111, 127, 135, 138, 152, 160, 165, 168, 179, 359, 361, 369, 378, 392, 404, 405, 408, 411, 425, 907, 907, 908, 910, 925, 944, 954, 964]}, "dispersion_cm-1": {"(ζ, 0, 0)": {"ζ = 0": [-20, 0, 0, 0, 39, 87, 87, 95, 95, 105, 105, 107, 116, 125, 129, 141, 145, 147, 147, 152, 192, 364, 364, 368, 369, 397, 399, 413, 413, 413, 430, 908, 908, 908, 909, 912, 940, 947, 977], "ζ = 3/4*": [-20, 36, 44, 49, 67, 68, 86, 89, 95, 98, 108, 109, 114, 134, 136, 141, 146, 151, 156, 160, 178, 362, 364, 365, 373, 394, 404, 410, 411, 416, 424, 903, 905, 910, 913, 922, 934, 943, 977], "ζ = 1*": [-24, -24, 35, 35, 56, 69, 69, 97, 99, 99, 109, 109, 110, 126, 128, 147, 147, 147, 152, 152, 174, 364, 364, 368, 368, 398, 398, 413, 413, 424, 429, 905, 905, 910, 912, 913, 913, 948, 985], "ζ = 3/2": [-16, 48, 52, 68, 70, 78, 81, 82, 99, 99, 110, 110, 111, 127, 135, 138, 152, 160, 165, 168, 179, 359, 361, 369, 378, 392, 404, 405, 408, 411, 425, 907, 907, 908, 910, 925, 944, 954, 964]}, "(ζ, ζ, 0)": {"ζ = 0": [-20, 0, 0, 0, 39, 87, 87, 95, 95, 105, 105, 107, 116, 125, 129, 141, 145, 147, 147, 152, 192, 364, 364, 368, 369, 397, 399, 413, 413, 413, 430, 908, 908, 908, 909, 912, 940, 947, 977], "ζ = 1/3*": [20, 21, 61, 69, 75, 77, 83, 85, 98, 103, 107, 110, 113, 122, 130, 153, 156, 165, 166, 166, 168, 358, 365, 367, 376, 394, 404, 404, 409, 413, 421, 902, 904, 912, 912, 934, 942, 945, 963], "ζ = 1/2": [-16, 48, 52, 68, 70, 78, 81, 82, 99, 99, 110, 110, 111, 127, 135, 138, 152, 160, 165, 168, 179, 359, 361, 369, 378, 392, 404, 405, 408, 411, 425, 907, 907, 908, 910, 925, 944, 954, 964]}, "(0, 0, ζ)": {"ζ = 0": [-20, -20, 0, 0, 0, 87, 87, 95, 95, 95, 105, 105, 124, 125, 129, 141, 147, 147, 152, 152, 180, 364, 364, 368, 368, 397, 397, 413, 413, 421, 430, 908, 908, 909, 909, 911, 912, 947, 984], "ζ = 3/4*": [-23, -23, 26, 26, 44, 75, 75, 96, 98, 98, 108, 108, 116, 125, 128, 145, 147, 147, 152, 152, 176, 364, 364, 368, 368, 397, 397, 413, 413, 422, 430, 906, 906, 910, 912, 912, 912, 948, 985], "ζ = 3/2": [-26, -26, 48, 48, 57, 57, 71, 98, 99, 99, 102, 110, 110, 126, 127, 148, 148, 150, 151, 151, 172, 365, 365, 368, 368, 398, 398, 413, 413, 426, 428, 904, 904, 910, 912, 913, 913, 948, 985]}}, "density_of_states": {"bin_width_cm-1": 50, "percent_of_modes": [5, 17, 18, 11, 0, 0, 0, 13, 13, 0, 0, 0, 0, 0, 0, 0, 0, 0, 18, 3], "percent_imaginary": 2.3}, "mean_frequency_cm-1": null, "zero_point_energy_meV_per_atom": null, "vibrational_entropy_J_per_K_mol_atoms": null, "isochoric_heat_capacity_J_per_K_mol_atoms": null}, "ground_state": {"method": "r²SCAN", "program": "our DFT code", "energy_above_hull_meV_per_atom": 0, "magnetic_order": "none"}, "notes_on_the_results": {"notes": ["There are imaginary modes at 4 of the 4 wavevectors that were calculated. The lowest calculated mode is 26i cm⁻¹ at q = (0, 0, 3/2). It has 63% of its kinetic energy on Ba and 35% on O, and moves the atoms mostly perpendicular to c. O moves furthest. So the crystal would distort at 0 K, unless zero-point motion prevents it. Heat can make such a structure stable, which harmonic phonons can't show.", "The sums over the modes don't count as values, since they need every mode to be real. With every imaginary mode, which is 2.3% of all, taken as a real one of the same size, the sums over the zone give a mean frequency of 347 cm⁻¹, a zero-point energy of 64.5 meV per atom, and at 298 K an entropy of 28.2 and a heat capacity of 19.1 J/(K·mol of atoms). The lowest gap in the spectrum runs from 193 to 357 cm⁻¹."]}, "run_times": {"this_property": ["Our DFT code, r²SCAN single point (13 atoms, 128 k-points): 15 s on 4 vCPUs (AMD EPYC).", "Our DFT code, r²SCAN single point, 44 runs: from 10 s (13 atoms, 128 k-points) to 35 s (26 atoms, 64 k-points) on 16 vCPUs (AMD EPYC), summing to 14 min.", "Our DFT code, r²SCAN DFPT permittivity and Born charges with their ground state (13 atoms, 49 k-points, further k-points of its own for the field's response): 9 s on 16 vCPUs (AMD EPYC).", "phonopy, phonon spectrum and thermal properties from given force constants (13 atoms): 4 s on 4 vCPUs (AMD EPYC).", "phonopy, phonon density of states from given force constants (13 atoms): 3 s on 4 vCPUs (AMD EPYC).", "phonopy, phonon dispersion from given force constants (13 atoms): 2 s on 4 vCPUs (AMD EPYC).", "Together these used 3.7 vCPU-hours."]}}